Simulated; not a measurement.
{"formula": "Ba3Cu2O4F2", "space_group": "I4/mmm", "property": "magnetic ground state among collinear orders", "method": {"name": "r²SCAN", "program": "dft", "known_error": "On insulators without a U in our tests, it told rightly whether a magnet has a net moment or is an antiferromagnet in 124 of 135, missed measured ordered moments by 0.4 μB on average, and gave an order to 9 of 22 that really have none. Its competing phases and elements may have used one too. Put on one zero, their energies agreed within 0.13 meV per atom in nine of ten, but about one magnetic run in fifty ended in another state."}, "notes": ["The moments are spins alone, and a site's is that within a sphere whose radius is about 0.4 of its atom's shortest bond."], "caution": "Some of these results are doubtful; see the notes after them.", "structure": {"cell": {"a": 3.941, "c": 22.139}, "sites": [["Ba", "2a", 0, 0, 0], ["Ba", "4e", 0, 0, 0.1705], ["Cu", "4e", 0, 0, 0.4136], ["O", "8g", 0, 0.5, 0.0874], ["F", "4e", 0, 0, 0.2945]], "relaxed_in": "r²SCAN", "starting_structure": "a calculated one from the Alexandria database"}, "values": {"magnetic_order": "antiferromagnetic", "kind_of_order_is_decided_in_this_method": true, "net_moment_μB_per_formula_unit": 0.0, "site_moments_μB": {"Cu": [0.47, -0.47]}, "list_of_orders": [{"order": "the ground state's order (spins opposed in all of the Cu–Cu pairs at 3.82 Å and all at 3.94 Å)", "energy_meV_per_magnetic_atom": -35}, {"order": "spins opposed in none of the Cu–Cu pairs at 3.82 Å and all at 3.94 Å", "energy_meV_per_magnetic_atom": -34}, {"order": "parallel spins (0.1 μB on Cu)", "energy_meV_per_magnetic_atom": 0}]}, "ground_state": {"method": "r²SCAN", "program": "dft", "energy_above_hull_meV_per_atom": 24}, "notes_on_the_results": {"notes": ["By their coarse meshes of k-points, the list's energies can be several meV off.", "Spins are opposed in all of the Cu–Cu pairs at 3.83 Å and in all at 3.94 Å. The pairs that O bridges at over 140° are Cu–O–Cu at 3.94 Å (179°), all opposed.", "This is the lowest state found from nine collinear starts. The list's distances and energies, per Cu, are from rougher runs with fewer k-points, on the structure relaxed from parallel spins. With the two compared states relaxed and with the full k-points, this state lies 44 meV per Cu below parallel spins.", "Without a U, the gap in r²SCAN of a compound with moments on an open d shell can be several times too narrow."]}}